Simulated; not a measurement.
{"formula": "KNa2LiH4", "space_group": "Cmcm", "property": "effective masses", "method": {"name": "r²SCAN without spin–orbit coupling or phonons, as the bare bands' conductivity masses, averaged over each edge's carriers at 300 K", "program": "The DFT code and BoltzTraP2 26.3.1", "known_error": "In our tests against HSE06 with spin–orbit coupling, r²SCAN's mean masses were 8% off for the electrons of 12 semiconductors and 13% off for the holes of nine, which were mostly too light."}, "notes": ["A carrier's mass is the harmonic mean over directions.", "The distance to the next band is the least at one k-point, among the states within 0.1 eV of the edge.", "Coordinates of k are in the reciprocal axes of the conventional cell.", "The remaining notes are on the crystal's structure and ground state.", "The gap in r²SCAN is typically 20 to 30% too narrow, by our tests."], "structure": {"cell": {"a": 3.449, "b": 11.771, "c": 11.597}, "sites": [["K", "4c", 0, 0.102, 0.25], ["Na", "8f", 0, 0.3662, 0.0431], ["Li", "4c", 0, 0.8314, 0.25], ["H", "4a", 0, 0, 0], ["H", "4c", 0, 0.4105, 0.25], ["H", "8f", 0, 0.2589, 0.6218]], "relaxed_in": "r²SCAN", "starting_structure": "a calculated one from the Alexandria database"}, "values": {"electron_mass_mₑ": 0.62, "electron_masses_by_direction_mₑ": {"along b": 0.42, "along c": 0.79, "along a": 0.86}, "electron_density_of_states_mass_mₑ": 0.65, "effective_density_of_conduction_states_at_300_K_per_cm3": 1.3e+19, "conduction_bottom_at": "Γ", "distance_to_the_next_conduction_band_eV": 0.3, "hole_mass_mₑ": 2.2, "hole_masses_by_direction_mₑ": {"along a": 1.2, "along c": 3.2, "along b": 4.3}, "hole_density_of_states_mass_mₑ": 4.0, "effective_density_of_valence_states_at_300_K_per_cm3": 2e+20, "valence_top_at": "near k = (0.44, 0, 0)", "distance_to_the_next_valence_band_eV": 0.0}, "ground_state": {"method": "r²SCAN", "program": "dft", "energy_above_hull_meV_per_atom": 18, "magnetic_order": "none"}, "run_times": {"this_property": ["r²SCAN single point with band energies, 5 runs (16 atoms, 48 k-points): from 3 s (bands at 54 k-points) to 7 s (bands at 320 k-points) on 16 vCPUs, summing to 27 s.", "r²SCAN single point with band energies (16 atoms, 48 k-points, bands at 52 k-points): 16 s on 4 vCPUs (Intel Xeon).", "BoltzTraP2, band interpolation and Boltzmann transport (16 atoms, 5 bands, 601 irreducible k-points): 16 s on 4 vCPUs (AMD EPYC).", "Together these used 9.3 vCPU-minutes."]}}